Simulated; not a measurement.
{"series": "The residual resistivity of Rh (fcc) with N between the sites", "what_changes": "their number", "about": "These values are gathered from the members' own records, and the series may have further members that aren't given here. A pair of members is compared in the methods that have both. The methods disagree on it if two put it in opposite orders, each by more than any stated margin, and it's otherwise too close to tell if one is within that margin. Signs are counted likewise. A percentage is null where the mean size is within the margin. Agreement between methods doesn't show that they're right.", "quantities": [{"quantity": "the residual resistivity, in µΩ·cm", "methods_and_checks": ["The Kubo–Greenwood formula on plane-wave DFT in VASP, with our own extrapolation from an added scattering rate η to none, in three random supercells of about 200 sites, with their atoms at rest after relaxations by a learned potential and then PBEsol. That potential alone chose the place between the sites. The cells' scatter leaves a value unsure by several per cent or more, in all the methods alike, so close members' order is unsure. We didn't calculate whether a crystal would hold so much disorder. We compared about 680 of our results with about 3 defects for each 100 sites, in PBEsol, with the dilute limit by another method and program, which they needn't match exactly. In hosts with ample carriers, about 530 defects with no spin gave a median of 0.99 times that limit, with four fifths between 0.78 and 1.22 times, and all between 0.3 and 2.5. Another 70 weak scatterers, whose limit is under 5 µΩ·cm, gave 0.8 to 2.3 times, and 34 that were run with spin 0.2 to 1.9. In semimetals and other hosts with few carriers, 46 gave 0.1 to 3.3 times. That leaves out the cases that we call unresolved and ten whose guests lay in another place, and no larger amount was compared. The functionals share these errors, so their spread is no bound on them. This method narrowly passed its lab check on crystals. r²SCAN (or PBEsol, for three with moments) was off by a factor of 1.32 on average, where our limit for passing is 1.35, against the measured residual resistivities of 21 crystals with 2 to 26% of vacancies or solutes. It gave 0.6 to 1.3 times the measured value, but 3.5 times for one nitride whose perfect crystal is unstable. It put in the right order all ten pairs that differ only in amount, and whose measured values differ by over 20%. None had interstitials or exchanged atoms, and none was of NiAl, TiN, Ru, Mo, Rh or Ir."], "members": [{"member": "2.9 for each 100 of all its sites", "r²SCAN": 6.9, "PBEsol": 7.0, "LDA": 7.0}, {"member": "5.8 for each 100 of all its sites", "r²SCAN": 12.2, "PBEsol": 12.4, "LDA": 12.5}, {"member": "12.0 for each 100 of all its sites", "r²SCAN": 25.8, "PBEsol": 25.8, "LDA": 25.7}], "agreement": {"margin": 2.0, "all methods": {"on_each_member's_sign": {"agree": 3, "disagree": 0}, "on_each_pair's_order": {"agree": 3, "disagree": 0}}, "PBEsol against r²SCAN": {"on_each_member's_sign": {"agree": 3, "disagree": 0}, "on_each_pair's_order": {"agree": 3, "disagree": 0}, "mean_difference": 0.1, "mean_absolute_difference_as_percent_of_the_mean_size": 0.7, "mean_absolute_difference_in_changes_between_members_as_percent_of_their_mean_size": 1.1}, "LDA against r²SCAN": {"on_each_member's_sign": {"agree": 3, "disagree": 0}, "on_each_pair's_order": {"agree": 3, "disagree": 0}, "mean_difference": 0.1, "mean_absolute_difference_as_percent_of_the_mean_size": 1.1, "mean_absolute_difference_in_changes_between_members_as_percent_of_their_mean_size": 2.1}}}]}